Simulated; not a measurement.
{"formula": "PbZrBr6", "space_group": "C2/m", "property": "relaxed structure and formation energy", "method": {"name": "r²SCAN+rVV10", "program": "dft", "known_error": "On layered crystals in our tests, it missed measured formation enthalpies by 0.08 eV per atom and volumes by 1.9% on average. Its competing phases and elements may have used any of our builds. Put on one zero, their energies agreed within 0.13 meV per atom in nine of ten, but about one magnetic run in fifty ended in another state."}, "notes": ["The values with spin–orbit coupling rest on a further run, with no atom moved. All the others leave it out. In our tests on four compounds of Pb, formation energies lay 0.12 eV per atom below measured enthalpies on average without the coupling, and 0.03 below with it.", "The hull is built from a list of measured and predicted phases of these elements, in the same method. Most of those were relaxed by a learned potential and then loosely by DFT, which in a few left the potential's cell as it was.", "In our tests the cohesive energies of 22 transition metals missed by 0.4 eV per atom on average, and a compound carries its elements' errors in proportion.", "Without spin–orbit coupling, which lowers free atoms of Tl, Pb, Bi and Po, the cohesive energy is too high.", "A label such as Br1 counts that element's sites, in the structure's order.", "Our list of phases has no other structure of this formula, so none was compared.", "The gap of a halide in r²SCAN+rVV10 is typically 25 to 35% too narrow, by our tests.", "With spin–orbit coupling a gap in r²SCAN+rVV10 is usually too narrow, so it needn't be nearer the real one than the gap without."], "values": {"formation_energy_eV_per_atom": -1.351, "energy_above_hull_meV_per_atom": 33, "cohesive_energy_eV_per_atom": 3.6, "band_gap_eV": 2.67, "gap_is_direct": false, "least_direct_gap_eV": 2.71, "density_g_per_cm3": 4.84, "volume_Å3_per_atom": 33.35, "magnetic_order": "none", "formation_energy_with_spin_orbit_eV_per_atom": -1.314, "band_gap_with_spin_orbit_eV": 2.49, "least_direct_gap_with_spin_orbit_eV": 2.49, "dimensions_of_bonding": 2, "is_polar": false, "nearest_neighbours_Å": {"Zr–Br": 2.61, "Pb–Br": 3.0}, "neighbours": {"Pb": "6 Br (4 at 3.00 and 2 at 3.01 Å) [PbBr₆ octahedron, angles 78 to 102°]", "Zr": "6 Br (2 at 2.61 and 4 at 2.64 Å) [ZrBr₆ octahedron]", "Br1": "1 Zr at 2.61 Å and 1 Pb at 3.01 Å (Zr–Br–Pb 173°)", "Br2": "1 Zr at 2.64 Å and 1 Pb at 3.00 Å (Zr–Br–Pb 95°)"}, "lowest_mixture_of_other_formulas": [{"formula": "ZrBr4", "space_group": "P2/c", "share_of_atoms": 0.625, "formation_energy_eV_per_atom": -1.582, "structure_is_by_analogy": true}, {"formula": "PbBr2", "space_group": "Pnma", "share_of_atoms": 0.375, "formation_energy_eV_per_atom": -1.055, "structure_is_from": "the Materials Project"}], "energy_above_that_mixture_meV_per_atom": 33}, "structure": {"cell": {"a": 7.067, "b": 11.416, "c": 6.908, "beta": 106.78}, "sites": [["Pb", "2a", 0, 0, 0], ["Zr", "2d", 0, 0.5, 0.5], ["Br", "4i", 0.2485, 0, 0.7128], ["Br", "8j", 0.2079, 0.3346, 0.735]], "relaxed_in": "r²SCAN+rVV10", "before_relaxation": {"source": "a calculated one from the Alexandria database", "space_group": "C2/m", "cell": {"a": 7.089, "b": 12.827, "c": 7.068, "beta": 106.96}, "sites": [["Pb", "2a", 0, 0, 0], ["Zr", "2d", 0, 0.5, 0.5], ["Br", "4i", 0.2667, 0, 0.7298], ["Br", "8j", 0.2206, 0.3515, 0.7232]]}}, "notes_on_the_results": {"notes": ["DFT reaches this structure both by itself and after a learned potential has taken the relaxation's first steps. No distortion of lower symmetry was looked for, except any that an order of spins or orbitals brings, so the crystal may be unstable against one.", "Through its 6 Br, Pb shares edges with 2 Zr, and corners with 2 Zr. Through its 6 Br, Zr shares edges with 2 Pb, and corners with 2 Pb.", "The strongest bonds, judged by their lengths, form layers, and the shortest contact between those is Br–Br at 3.84 Å.", "The formation energy is relative to fcc Pb, ω-Zr (lower in r²SCAN+rVV10 than its usual form) and solid Br₂.", "No moments survive from a start with parallel spins.", "The band gap is indirect, from the zone-boundary point k = (0.5, 0.5, 0) to the zone-boundary point k = (0, 1, 0.5). The least direct gap lies at the zone-boundary point k = (0.5, 0.5, 0). Here k is in the reciprocal axes of the conventional cell."]}, "run_times": {"relaxation_and_ground_state": ["The learned potential PET-MAD, first guess at the structure, which DFT may not use (8 atoms): 12 s on 4 vCPUs (AMD EPYC).", "r²SCAN+rVV10 single point, 3 runs (8 atoms): from 9 s (3×3×3 k-mesh) to 14 s (36 k-points, spin-polarised) on 4 vCPUs (Intel Xeon), summing to 36 s.", "r²SCAN+rVV10 relaxation, 3 runs (8 atoms): from 13 s (3×3×3 k-mesh, 5 steps) to 27 s (32 k-points, 7 steps) on 4 vCPUs (Intel Xeon), summing to 58 s.", "r²SCAN+rVV10 relaxation (8 atoms, 160 k-points, 5 steps): 6 s on 16 vCPUs (AMD EPYC).", "r²SCAN+rVV10 single point with band energies (8 atoms, 32 k-points, bands at 65 k-points): 9 s on 16 vCPUs (Intel Xeon).", "r²SCAN+rVV10 single point with band energies (8 atoms, 32 k-points, bands at 36 k-points): 15 s on 4 vCPUs (Intel Xeon).", "r²SCAN+rVV10+SOC single point with band energies, 2 runs (8 atoms, 3×3×3 k-mesh): 5 s (bands at 10 k-points) and 5 s (with a search for the band edges over many further k-points) on 16 vCPUs (AMD EPYC).", "Together these used 15 vCPU-minutes."]}}